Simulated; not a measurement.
{"series": "dissociative adsorption, as the site changes (reaction: BH₃(g) → BH₂* + H*; crystal: Si; face: (001)-2×1 with rebonded SB steps; cover of the other sites: H)", "what_changes": "the site", "about": "These values are gathered from the members' own records, and the series may have further members that aren't given here. A pair of members is compared in the methods that have both. The methods disagree on it if two put it in opposite orders, each by more than any stated margin, and it's otherwise too close to tell if one is within that margin. Signs are counted likewise. A percentage is null where the mean size is within the margin. Agreement between methods doesn't show that they're right.", "quantities": [{"quantity": "the largest rise on the whole way from the reactants to the products, any desorption included, in eV", "methods_and_checks": [{"for": ["at the two atoms of the upper terrace's last dimer (bare Si and bare Si)"], "about": "Plane-wave PAW DFT on slabs in the DFT code, with no zero-point terms. A learned potential proposed the structures, r²SCAN+rVV10 converged them, and any other method is a single point on those. This sort of step missed our check against measurements. Against 3 measured activation energies of hydrides' and HCl's sticking on Si(001) and Ge(001), with zero-point terms added and the lowest of our mechanisms for each, r²SCAN+rVV10 was off by 0.33 eV on average (98% of their mean size), and too low in each. On the same structures the error was 0.26 eV (77%) in HSE06-D3(BJ), 0.21 eV (62%) in rev-vdW-DF2, 0.19 eV (57%) in RPBE. An apparent activation energy of sticking is only a rough measure of the saddle's energy from the gas. RPBE has no dispersion term, so can put a state that dispersion binds, as it does a large adsorbed molecule, far too high. The methods' agreement is therefore also counted without it. A value “on a cluster” is a hybrid's on the slab, corrected to the named method on a cluster that is cut from it, and so isn't independent of that hybrid's."}, {"for": ["at two neighbouring rebonded atoms at a step's foot (bare Si and bare Si)"], "about": "Plane-wave PAW DFT on slabs in the DFT code, with no zero-point terms. A learned potential proposed the structures, r²SCAN+rVV10 converged them, and any other method is a single point on those. This sort of step missed our check against measurements. Against 3 measured activation energies of hydrides' and HCl's sticking on Si(001) and Ge(001), with zero-point terms added and the lowest of our mechanisms for each, r²SCAN+rVV10 was off by 0.33 eV on average (98% of their mean size), and too low in each. On the same structures the error was 0.26 eV (77%) in HSE06-D3(BJ), 0.21 eV (62%) in rev-vdW-DF2, 0.19 eV (57%) in RPBE. An apparent activation energy of sticking is only a rough measure of the saddle's energy from the gas. RPBE has no dispersion term, so can put a state that dispersion binds, as it does a large adsorbed molecule, far too high. The methods' agreement is therefore also counted without it."}], "members": [{"member": "at the two atoms of the upper terrace's last dimer (bare Si and bare Si)", "note": "Its own record lists a doubt. In its lowest product a fragment is also bonded to a further atom of the surface, and other members may have missed such a form.", "r²SCAN+rVV10": 0.08, "CCSD(T) on a cluster": 0.01, "HSE06-D3(BJ)": 0.08, "rev-vdW-DF2": 0.07, "RPBE": 0.07, "ωB97M-V on a cluster": 0.01}, {"member": "at two neighbouring rebonded atoms at a step's foot (bare Si and bare Si)", "note": "No saddle was found. Its own record lists a doubt. In its lowest product a bond of the surface's own has opened. In its lowest product a fragment is also bonded to a further atom of the surface, and other members may have missed such a form.", "r²SCAN+rVV10": 0.0}]}, {"quantity": "the reaction energy, in eV", "methods_and_checks": [{"for": ["at the two atoms of the upper terrace's last dimer (bare Si and bare Si)"], "about": "Plane-wave PAW DFT on slabs in the DFT code, with no zero-point terms. A learned potential proposed the structures, r²SCAN+rVV10 converged them, and any other method is a single point on those. This sort of step missed our check against measurements. Against 3 measured activation energies of hydrides' and HCl's sticking on Si(001) and Ge(001), with zero-point terms added and the lowest of our mechanisms for each, r²SCAN+rVV10 was off by 0.33 eV on average (98% of their mean size), and too low in each. On the same structures the error was 0.26 eV (77%) in HSE06-D3(BJ), 0.21 eV (62%) in rev-vdW-DF2, 0.19 eV (57%) in RPBE. An apparent activation energy of sticking is only a rough measure of the saddle's energy from the gas. RPBE has no dispersion term, so can put a state that dispersion binds, as it does a large adsorbed molecule, far too high. The methods' agreement is therefore also counted without it. A value “on a cluster” is a hybrid's on the slab, corrected to the named method on a cluster that is cut from it, and so isn't independent of that hybrid's."}, {"for": ["at two neighbouring rebonded atoms at a step's foot (bare Si and bare Si)"], "about": "Plane-wave PAW DFT on slabs in the DFT code, with no zero-point terms. A learned potential proposed the structures, r²SCAN+rVV10 converged them, and any other method is a single point on those. This sort of step missed our check against measurements. Against 3 measured activation energies of hydrides' and HCl's sticking on Si(001) and Ge(001), with zero-point terms added and the lowest of our mechanisms for each, r²SCAN+rVV10 was off by 0.33 eV on average (98% of their mean size), and too low in each. On the same structures the error was 0.26 eV (77%) in HSE06-D3(BJ), 0.21 eV (62%) in rev-vdW-DF2, 0.19 eV (57%) in RPBE. An apparent activation energy of sticking is only a rough measure of the saddle's energy from the gas. RPBE has no dispersion term, so can put a state that dispersion binds, as it does a large adsorbed molecule, far too high. The methods' agreement is therefore also counted without it."}], "members": [{"member": "at the two atoms of the upper terrace's last dimer (bare Si and bare Si)", "note": "Its own record lists a doubt. In its lowest product a fragment is also bonded to a further atom of the surface, and other members may have missed such a form.", "r²SCAN+rVV10": -2.64, "HSE06-D3(BJ)": -2.65, "rev-vdW-DF2": -2.46, "RPBE": -2.15}, {"member": "at two neighbouring rebonded atoms at a step's foot (bare Si and bare Si)", "note": "Its own record lists a doubt. In its lowest product a bond of the surface's own has opened. In its lowest product a fragment is also bonded to a further atom of the surface, and other members may have missed such a form.", "r²SCAN+rVV10": -3.08, "HSE06-D3(BJ)": -3.14, "rev-vdW-DF2": -3.05, "RPBE": -2.6, "ωB97M-V": -3.27}], "agreement": {"margin": 0.03, "all methods but RPBE": {"on_each_member's_sign": {"agree": 2, "disagree": 0}, "on_each_pair's_order": {"agree": 1, "disagree": 0}}, "all methods": {"on_each_member's_sign": {"agree": 2, "disagree": 0}, "on_each_pair's_order": {"agree": 1, "disagree": 0}}, "HSE06-D3(BJ) against r²SCAN+rVV10": {"on_each_member's_sign": {"agree": 2, "disagree": 0}, "on_each_pair's_order": {"agree": 1, "disagree": 0}, "mean_difference": -0.035, "mean_absolute_difference_as_percent_of_the_mean_size": 1.2, "mean_absolute_difference_in_changes_between_members_as_percent_of_their_mean_size": 11.4}, "rev-vdW-DF2 against r²SCAN+rVV10": {"on_each_member's_sign": {"agree": 2, "disagree": 0}, "on_each_pair's_order": {"agree": 1, "disagree": 0}, "mean_difference": 0.105, "mean_absolute_difference_as_percent_of_the_mean_size": 3.7, "mean_absolute_difference_in_changes_between_members_as_percent_of_their_mean_size": 34.1}, "RPBE against r²SCAN+rVV10": {"on_each_member's_sign": {"agree": 2, "disagree": 0}, "on_each_pair's_order": {"agree": 1, "disagree": 0}, "mean_difference": 0.485, "mean_absolute_difference_as_percent_of_the_mean_size": 17.0, "mean_absolute_difference_in_changes_between_members_as_percent_of_their_mean_size": 2.3}}}]}